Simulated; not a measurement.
{"formula": "AuCd", "space_group": "Pmma", "property": "Mössbauer parameters", "of": {"nucleus": "197Au"}, "method": {"name": "r²SCAN", "program": "dft", "known_error": "Those of linear gold(I) were 11 to 38% too small, and those of square-planar gold(III) up to 1.9 mm/s off, most of all where the measured one is near zero."}, "notes": ["Spin–orbit coupling is left out, which can move the gradients at and beside Au. In our tests it moved some heavy elements' by next to nothing, and Bi's in Bi₂Se₃ by over half.", "Where the asymmetry is near 1, the signs and Vzz's axis say little."], "structure": {"cell": {"a": 4.764, "b": 3.232, "c": 4.888}, "sites": [["Au", "2e", 0.25, 0, 0.1994], ["Cd", "2f", 0.25, 0.5, 0.7048]], "relaxed_in": "r²SCAN", "starting_structure": "a measured one from the Crystallography Open Database"}, "values": {"sites": {"Au": {"isomer_shift_mm_per_s": null, "quadrupole_splitting_mm_per_s": 0.19, "Vzz_1e21_V_per_m2": 1.56, "asymmetry": 0.88, "Vzz_axis": "along c"}}}, "ground_state": {"method": "r²SCAN", "program": "dft", "energy_above_hull_meV_per_atom": 0, "magnetic_order": "none"}, "notes_on_the_results": {"notes": ["The parameters are for atoms at rest. Velocities are for the γ ray of 77.3 keV. The splitting has the sign of eQVzz, for the ground level's tabulated quadrupole moment Q of +547 mb (Stone, IAEA, INDC(NDS)-0833, 2021).", "At Au the isomer shift comes out as +1.85 mm/s.", "At Au, a coarser mesh of k-points changes the quadrupole splitting by 0.02 mm/s.", "By Löwdin's projections in the DFT code, Au's d orbitals hold 9.83 electrons, and dxy + dx²−y² − (dxz + dyz)/2 − dz² is 0.00, with z along the axis of Vzz. These counts move charge from anions to cations, so they compare only between sites with like neighbours, and to about 0.03 electron. A positive imbalance makes Vzz more positive, but uneven p orbitals, which aren't counted, often outweigh it.", "The isomer shift is against a source in Pt, from the density at the nucleus by a straight line that is fitted to the measured shifts of 12 sites. It misses those by nearly a fifth of their range, so the shift isn't given as a value."]}, "run_times": {"this_property": ["r²SCAN single point with electric field gradients (4 atoms, 13,056 k-points): 29 s on 16 vCPUs (Intel Xeon).", "r²SCAN single point with electric field gradients on a coarser k-mesh as a check (4 atoms, 5,184 k-points): 61 s on 4 vCPUs (Intel Xeon).", "r²SCAN single point (4 atoms, 2,816 k-points): 33 s on 4 vCPUs (AMD EPYC).", "Together these used 14 vCPU-minutes."]}}